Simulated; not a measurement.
{"formula": "Ca2Ir2ZnSn3", "space_group": "Cm", "property": "plasma frequency and Fermi velocity", "method": {"name": "r²SCAN", "program": "The DFT code and BoltzTraP2 26.3.1", "known_error": "In our tests on 28 metals, its plasma frequencies missed the measured ones by 13% in the median and were mostly too high, most of all in the magnets Fe and FeSn, at 1.7 and 2.6 times the measured."}, "notes": ["BoltzTraP2 interpolated the bands from 845 irreducible k-points. The sums over the Fermi surface are at 300 K, without spin–orbit coupling. The plasma frequency is Drude's, unscreened. All electrons are taken to have one mean free path λ, which isn't calculated. Correlations that make electrons heavier are left out."], "values": {"plasma_frequency_eV": 4.08, "rms_fermi_velocity_1e5_m_per_s": 5.8, "resistivity_times_mean_free_path_1e-16_ohm_m2": 17.8, "lowest_plasma_frequency_eV": 3.13, "highest_plasma_frequency_eV": 4.91, "resistivity_times_mean_free_path_along_best_axis_1e-16_ohm_m2": 12.5, "resistivity_times_mean_free_path_along_worst_axis_1e-16_ohm_m2": 27.1}, "structure": {"cell": {"a": 10.652, "b": 4.307, "c": 7.519, "beta": 89.86}, "sites": [["Ca", "2a", 0, 0, 0], ["Ca", "2a", 0.1336, 0, 0.5227], ["Ir", "2a", 0.2762, 0, 0.0076], ["Ir", "2a", 0.8503, 0, 0.5036], ["Zn", "2a", 0.7246, 0, 0.8088], ["Sn", "2a", 0.4134, 0, 0.7105], ["Sn", "2a", 0.4189, 0, 0.305], ["Sn", "2a", 0.7084, 0, 0.1999]], "relaxed_in": "r²SCAN", "starting_structure": "a calculated one from the Open Quantum Materials Database"}, "ground_state": {"method": "r²SCAN", "program": "dft", "energy_above_hull_meV_per_atom": 15, "magnetic_order": "none"}, "notes_on_the_results": {"notes": ["The plasma frequency is 4.91 eV along b, 4.00 along c and 3.13 along a, with a root mean square of 4.08. On their own k-mesh, these sums have 0.41 states per eV and atom at the Fermi level.", "The resistivity times λ is 12.5 × 10⁻¹⁶ Ω m² along b, 19.3 along c and 27.1 along a, with a harmonic mean of 17.8."]}, "run_times": {"this_property": ["r²SCAN single point with band energies, 5 runs (8 atoms, 288 k-points): from 14 s (bands at 124 k-points) to 28 s (bands at 357 k-points) on 16 vCPUs (AMD EPYC), summing to 1.9 min.", "BoltzTraP2, band interpolation and Boltzmann transport, 3 runs (8 atoms, 5 bands): from 4 s (124 irreducible k-points) to 6 s (845 irreducible k-points) on 4 vCPUs (Intel Xeon), summing to 14 s.", "Together these used 31 vCPU-minutes."]}}